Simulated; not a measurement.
{"formula": "Ge", "space_group": "Fd-3m", "property": "sound speeds, the Debye temperature, and rough estimates of the thermal conductivity", "method": {"name": "Christoffel's equation for sound, starting from the crystal as relaxed in LAK", "program": "VASP 6.6.1", "run_in": "LAK", "by_quantity": ["Debye temperature, longitudinal speed of sound, transverse speed of sound: LAK, from the elastic constants"], "in_general": "The elastic constants, from strained cells in the ground state's own method, give the speeds and the Debye temperature. Cahill's model gives the conductivity of a glass, and Slack's formula a rough one for the crystal, with no scattering calculated and the anharmonicity guessed from Poisson's ratio. In our test on 51 measured crystals, with r²SCAN's elastic constants, Slack's was typically off by a factor of 2.6, either way. The ground state's own program gives the stresses. Our own scripts fit the elastic constants to them, and apply the published formulas."}, "values": {"longitudinal_sound_speed_of_a_polycrystal_in_km/s": 4.99, "shear_sound_speed_of_a_polycrystal_in_km/s": 3.04, "Debye_mean_of_the_sound_speeds_in_km/s": 3.35, "highest_sound_speed_in_any_direction_in_km/s": 5.16, "lowest_sound_speed_in_any_direction_in_km/s": 2.76, "acoustic_impedance_of_a_polycrystal_in_MRayl": 24.8, "Debye_temperature_from_the_elastic_constants_in_K": 345, "least_lattice_thermal_conductivity_at_300_K_by_Cahill's_model_in_W/(m_K)": 0.68, "lattice_thermal_conductivity_at_300_K_by_Slack's_formula_in_W/(m_K)": 35.1}, "structure": {"origin_choice": 2, "cell": {"a": 5.789}, "sites": [["Ge", "8a", 0.125, 0.125, 0.125]], "relaxed_in": "LAK", "starting_structure": "a measured one from the Crystallography Open Database"}, "notes_on_the_results": {"notes": ["Sound, from the elastic constants by VASP's LAK: in a polycrystal 4.99 km/s lengthwise and 3.04 in shear, from a bulk modulus of 62.5 GPa, a shear modulus of 46.0 GPa and a density of 4.97 g/cm³. Its acoustic impedance is 24.8 MRayl.", "The three waves' speeds in km/s are 4.76, 3.25 and 3.25 along a. Over all directions they range from 2.76 to 5.16.", "Debye temperature: 345 K, from a mean speed of 3.35 km/s, which is over the single crystal's directions and weights the slowest waves most.", "Cahill's model gives 0.68 W/(m K) at 300 K for the conductivity that its lattice would have as a glass, which is roughly the least that it could have.", "Slack's formula gives 35 W/(m K) at 300 K, for 2 atoms in the primitive cell and a Grüneisen parameter of 1.30, which is only guessed from Poisson's ratio, 0.20. No scattering of phonons was calculated."]}, "run_times": {"this_calculation": ["The learned potential PET-OMat, finite-difference Hessian to precondition DFT's relaxation, 2 runs (2 atoms): 8 s each on 4 vCPUs (AMD EPYC).", "VASP, LAK relaxation in a fixed cell for the elastic constants, 2 runs (2 atoms, 20×20×20 k-mesh, 3 steps): 7.3 to 8.7 min each on 16 vCPUs (AMD EPYC).", "Together these used 4.3 vCPU-hours."]}}